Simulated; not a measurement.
{"formula": "Tb3Al", "space_group": "Pm-3m", "property": "orbital make-up of the electronic states", "method": {"name": "r²SCAN, with Löwdin's projections of the states", "program": "our DFT code", "known_error": "In our tests on 61 crystals, our DFT code and VASP agreed within 0.05 eV on a centre and 1 point on a share nine times in ten, but another choice of orbitals often changes a share by 10 to 60% of itself, and typically moves a centre by 0.1 eV, or by 0.3 for an early metal's d and 0.7 for a metal's p."}, "notes": ["Our DFT code projects the states on free atoms' orbitals, made orthogonal by Löwdin's method, and our own script averages over energy, so counts and shares are approximate.", "A shell's centre is the mean energy of the middle 80% of its filled states, over all its element's atoms, and its marks are the means around their 10% and 90% points. Its count includes its share of the bonds, so a formally empty shell has one too.", "Energies are from the Fermi level, and states are counted down to −17 eV. A shell may have gaps between its marks, so its centre is a mean and needn't be a level. Weight in a distant band can pull a mark far out, and the centre too.", "Densities of states are of both spins, and are converged to about 5%, except beside narrow peaks and in dips. Those at the Fermi level are averaged over about 0.1 eV, so beside a steep edge they take in its tail.", "The rest of the states lies in shells that aren't named, such as most elements' outer s, or in no orbital, as between the atoms. Most metals' empty p shells aren't projected on, so their neighbours' counts and shares take in part of that weight.", "The d shell of Tb is wide enough to take in part of the neighbours' states, so its weight in the filled states and at the Fermi level can be too high.", "The remaining notes are on the crystal's structure and ground state.", "A real form can lie above another if it is made at high pressure or temperature. DFT can also misrank two forms, as r²SCAN puts rutile above anatase, and hcp Co above bcc.", "Tb is calculated as trivalent, with its 4f electrons held in the core, so their moment and levels are left out. Its PAW file is pslibrary's, regenerated with an added f projector that was set by agreement with VASP."], "caution": "The crystal's structure or ground state is in some doubt; see the notes after the results.", "structure": {"cell": {"a": 4.756}, "sites": [["Tb", "3c", 0, 0.5, 0.5], ["Al", "1a", 0, 0, 0]], "relaxed_in": "r²SCAN", "starting_structure": "a calculated one from the Materials Project"}, "values": {"filled_shells": {"Tb 5d": {"electrons_per_atom": 2.2, "centre_eV": -1.28, "lower_mark_eV": -3.4, "upper_mark_eV": -0.2}, "Al 3p": {"electrons_per_atom": 2.4, "centre_eV": -1.59, "lower_mark_eV": -3.0, "upper_mark_eV": -0.6}}, "states_at_the_fermi_level_per_eV_per_atom": 0.96, "mean_states_per_eV_per_atom_in_ranges_from_the_fermi_level": {"−1.5 to 0 eV": 1.0, "−0.3 to 0 eV": 0.92, "0 to 0.3 eV": 0.99, "0 to 1.5 eV": 1.04}, "shares_at_the_fermi_level_percent": {"Tb 5d": 87, "Al 3p": 5, "the rest": 7}, "states_at_the_fermi_level_per_eV_per_atom_of_its_element": {"Tb 5d": 1.12, "Al 3p": 0.21}}, "ground_state": {"method": "r²SCAN", "program": "our DFT code", "energy_above_hull_meV_per_atom": 29, "magnetic_order_without_4f_moments": "ferromagnetic", "kind_of_order_is_decided_in_this_method": false}, "notes_on_the_results": {"notes": ["Within 1.5 eV of the Fermi level the density of states, per eV and atom and averaged over about 0.1 eV, is highest (1.73) at −1.05 eV. It stays above half of that from −1.38 to −0.78 eV. Within 1.5 eV of the Fermi level it is lowest (0.38) at the lower end of that range.", "The remaining notes are on the crystal's structure and ground state.", "Another structure of this formula, one built by analogy with a form of Ce₃Al, in space group P6_3/mmc, lies 19 meV per atom below the crystal.", "The magnetic order is undecided, since the lowest states are too close to rank with confidence. DFT often gives a metal weak moments, outside its 4f shells, that the real one lacks, so this one's may not be real.", "Its lanthanide's own metal may have a lower magnetic order or stacking than we have counted, which could raise the energy above the hull slightly."]}, "run_times": {"this_property": ["Our DFT code, r²SCAN single point with density of states, 2 runs (4 atoms, 14×14×14 k-mesh for the density of states, spin-polarised): 31 s (8×8×8 k-mesh) and 38 s (11×11×11 k-mesh) on 4 vCPUs (AMD EPYC)."]}}